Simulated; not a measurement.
{"formula": "NaCoCl3", "space_group": "C2/c", "property": "altermagnetism and spin splitting", "method": {"name": "r²SCAN+U+rVV10 (U = 2.3 eV on Co)", "program": "dft", "known_error": "Its classing of a given order agreed with a second analysis for all 137 antiferromagnets in our tests, so it is as sure as the calculated order and structure."}, "notes": ["These values belong to the calculated collinear order, which may well not be the real one, and another order would have others.", "The remaining notes are on the crystal's structure and ground state.", "In our tests on five chlorides and bromides, the gap in r²SCAN with a U was up to 1.5 eV too narrow.", "r²SCAN+U+rVV10 can choose the wrong magnetic order, or give one to a crystal that really has none."], "caution": "Some of these results are doubtful; see the notes after them.", "structure": {"cell": {"a": 13.935, "b": 11.826, "c": 6.768, "beta": 115.99}, "sites": [["Na", "4e", 0, 0.1012, 0.25], ["Na", "4e", 0, 0.7513, 0.25], ["Co", "8f", 0.2012, 0.4193, 0.1448], ["Cl", "8f", 0.1185, 0.0774, 0.6926], ["Cl", "8f", 0.1302, 0.2569, 0.1903], ["Cl", "8f", 0.1373, 0.4292, 0.7649]], "relaxed_in": "r²SCAN+U+rVV10 (U = 2.3 eV on Co)", "starting_structure": "a calculated one from the Alexandria database"}, "values": {"is_altermagnet": false, "largest_spin_moment_within_a_sphere_μB": 2.58, "best_other_order_less_best_altermagnet_meV_per_magnetic_atom": 0.0}, "ground_state": {"method": "r²SCAN+U+rVV10", "program": "dft", "energy_above_hull_meV_per_atom": 66, "magnetic_order": "antiferromagnetic"}, "notes_on_the_results": {"notes": ["In the calculated order, spins are opposed in all of the Co–Co pairs at 3.88 Å and in all at 4.91 Å. The real crystal's pattern can be another.", "It isn't an altermagnet, since an inversion takes one spin's atoms to the other's, which makes the two spins' bands the same at every k-point. Of the orders that were searched, the best altermagnet lies within 0.5 meV per Co of it, which is too close to rank. That compares the best order of each sort on the structure and k-points of the search's rougher runs, and so leaves out what each gains by relaxing.", "The remaining notes are on the crystal's structure and ground state.", "Another structure of this formula, one built by analogy in space group R-3, lies 38 meV per atom below the crystal."]}}